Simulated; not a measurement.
{"formula": "CrPd8Pt2", "space_group": "C2/m", "property": "relaxed structure and formation energy", "method": {"name": "r²SCAN", "program": "dft", "known_error": "On magnetic metals in our tests, it missed measured formation enthalpies by 0.08 eV per atom and volumes by 2% on average. Its competing phases and elements may have used any of our builds. Put on one zero, their energies agreed within 0.13 meV per atom in nine of ten, but about one magnetic run in fifty ended in another state."}, "notes": ["A learned potential took the relaxation's first steps, and DFT finished it. No distortion of lower symmetry was looked for, except any that an order of spins or orbitals brings, so the crystal may be unstable against one.", "The values with spin–orbit coupling rest on a further run, with no atom moved and the spins started along c. All the others leave it out.", "The hull is built from a list of measured and predicted phases of these elements, in the same method. Most of those were relaxed by a learned potential and then loosely by DFT, which in a few left the potential's cell as it was.", "In our tests the cohesive energies of 22 transition metals missed by 0.4 eV per atom on average, and a compound carries its elements' errors in proportion.", "The states at the Fermi level are averaged over about 0.1 eV.", "A label such as Pd1 counts that element's sites, in the structure's order.", "The formation energy is relative to antiferromagnetic bcc Cr, fcc Pd (ferromagnetic in r²SCAN, unlike the real metal; the moments lower that metal by about 10 meV per Pd atom) and fcc Pt.", "Our list of phases has no other structure of this formula, so none was compared.", "r²SCAN puts the magnetic metals Cr, Fe and Co too low in energy beside many of their compounds, so one that has been made can seem unstable, most of all where that element is among its competing phases. In our tests, the formation energies of CoSb, Co₂P, Zr₂Co, HfCo₂, FeGe, FeSi and Cr₃Si lay about 0.1 to 0.2 eV per atom above measured ones, but those of Pt's alloys with Cr or Fe (CrPt₃, FePt, FePt₃ and Fe₃Pt) lay about as far below.", "r²SCAN can give a metal moments that are too large, or that the real one lacks, and can choose the wrong order."], "structure": {"cell": {"a": 14.104, "b": 3.903, "c": 6.15, "beta": 104.74}, "sites": [["Cr", "2a", 0, 0, 0], ["Pd", "4i", 0.0898, 0, 0.4493], ["Pd", "4i", 0.1805, 0, 0.9077], ["Pd", "4i", 0.3653, 0, 0.822], ["Pd", "4i", 0.4554, 0, 0.2686], ["Pt", "4i", 0.2735, 0, 0.3656]], "relaxed_in": "r²SCAN", "before_relaxation": {"source": "a calculated one from the Alexandria database", "space_group": "C2/m", "cell": {"a": 14.203, "b": 3.933, "c": 6.2, "beta": 104.87}, "sites": [["Cr", "2a", 0, 0, 0], ["Pd", "4i", 0.0895, 0, 0.4474], ["Pd", "4i", 0.1801, 0, 0.9078], ["Pd", "4i", 0.3659, 0, 0.8229], ["Pd", "4i", 0.4554, 0, 0.2677], ["Pt", "4i", 0.2736, 0, 0.366]]}}, "values": {"formation_energy_eV_per_atom": -0.076, "energy_above_hull_meV_per_atom": 37, "cohesive_energy_eV_per_atom": 4.41, "band_gap_eV": 0.0, "states_at_fermi_level_per_eV_per_atom": 1.4, "unenhanced_sommerfeld_coefficient_mJ_per_K2_per_mol_of_atoms": 3.3, "density_g_per_cm3": 13.12, "volume_Å3_per_atom": 14.88, "magnetic_order": "ferromagnetic", "kind_of_order_is_decided_in_this_method": true, "net_moment_μB_per_formula_unit": 1.6, "formation_energy_with_spin_orbit_eV_per_atom": -0.078, "band_gap_with_spin_orbit_eV": 0.0, "states_at_fermi_level_with_spin_orbit_per_eV_per_atom": 1.4, "dimensions_of_bonding": 3, "is_polar": false, "nearest_neighbours_Å": {"Pd–Pd": 2.72, "Cr–Pd": 2.73, "Pt–Pt": 2.75}, "neighbours": {"Cr": "12 Pd (6 at 2.73 and 6 at 2.75 Å) [cuboctahedron]", "Pd1": "1 Cr at 2.73 Å, 8 Pd at 2.74 to 2.79 Å and 3 Pt (1 at 2.77 and 2 at 2.78 Å) [cuboctahedron]", "Pd2": "8 Pd at 2.74 to 2.79 Å, 1 Cr at 2.75 Å and 3 Pt (2 at 2.76 and 1 at 2.79 Å) [cuboctahedron]", "Pd3": "7 Pd (2 at 2.72, 4 at 2.74 and 1 at 2.79 Å), 2 Cr at 2.75 Å and 3 Pt (1 at 2.78 and 2 at 2.80 Å) [cuboctahedron]", "Pd4": "9 Pd at 2.72 to 2.80 Å, 2 Cr at 2.73 Å and 1 Pt at 2.78 Å [cuboctahedron]", "Pt": "2 Pt at 2.75 Å and 10 Pd at 2.76 to 2.80 Å [cuboctahedron]"}, "shortest_distances_of_other_pairs_Å": {"Cr–Cr": 3.9, "Cr–Pt": 3.94}, "lowest_mixture_of_other_formulas": [{"formula": "Pd", "share_of_atoms": 0.727}, {"formula": "CrPt2", "space_group": "I4/mmm", "share_of_atoms": 0.273, "formation_energy_eV_per_atom": -0.413, "structure_is_from": "our own calculations"}], "energy_above_that_mixture_meV_per_atom": 37}, "run_times": {"relaxation_and_ground_state": ["The learned potential PET-OMat, first guess at the structure, which DFT may not use (11 atoms): 11 s on 4 vCPUs (AMD EPYC).", "r²SCAN single point (11 atoms, 72 k-points, spin-polarised): 26 s on 4 vCPUs (Intel Xeon).", "r²SCAN single point, 14 runs (spin-polarised): from 11 s (11 atoms, 336 k-points, light settings) to 62 s (44 atoms, 90 k-points, light settings) on 16 vCPUs (AMD EPYC), summing to 6.5 min.", "r²SCAN relaxation, 2 runs (spin-polarised): 24 s (11 atoms, 240 k-points, 5 steps) and 30 s (22 atoms, 120 k-points, 4 steps) on 16 vCPUs (AMD EPYC).", "r²SCAN single point with band energies (11 atoms, 600 k-points, bands at 372 k-points, spin-polarised): 47 s on 16 vCPUs (AMD EPYC).", "r²SCAN single point with density of states (11 atoms, 135 k-points, 1,080-point k-mesh for the density of states, spin-polarised): 21 s on 16 vCPUs (AMD EPYC).", "r²SCAN+SOC single point with density of states (11 atoms, 135 k-points, 1,080-point k-mesh for the density of states): 78 s on 16 vCPUs (AMD EPYC).", "Together these used 2.7 vCPU-hours."]}}